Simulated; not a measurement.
{"formula": "NiIrAu", "space_group": "P4/nmm", "property": "magnetic ground state among collinear orders", "method": {"name": "r²SCAN", "program": "dft", "known_error": "On metals of V to Ni other than oxides and halides in our tests, it told rightly whether a magnet has a net moment or is an antiferromagnet in 82 of 96, made strong magnets' net moments 14% too large on average, and gave moments to 13 of 22 that have no magnetic order. Its competing phases and elements may have used any of our builds. Put on one zero, their energies agreed within 0.13 meV per atom in nine of ten, but about one magnetic run in fifty ended in another state."}, "notes": ["The moments are spins alone, and a site's is that within a sphere whose radius is about 0.4 of its atom's shortest bond.", "The values with spin–orbit coupling rest on a further run, with no atom moved and the spins started along c. All the others leave it out.", "Plain r²SCAN's moments in the antiferromagnetic metals that we tested were about right where the measured ones are large, but 1 to 2 μB too high where those are about 2 μB or less. Plain r²SCAN also gives moments, small or large, to many metals that have no magnetic order."], "caution": "Some of these results are doubtful; see the notes after them.", "values": {"magnetic_order": "antiferromagnetic", "kind_of_order_is_decided_in_this_method": true, "net_moment_μB_per_formula_unit": 0.0, "site_moments_μB": {"Ni": [0.71, -0.71], "Ir": [0.33, -0.33]}, "with_spin_orbit": {"sizes_of_spin_moments_μB": {"Ni": 0.67, "Ir": 0.29}}, "without_it_on_the_same_k_points": {"sizes_of_spin_moments_μB": {"Ni": 0.71, "Ir": 0.32}}, "list_of_orders": [{"order": "the ground state's order (spins opposed in all of the Ir–Ir pairs at 2.68 Å, none of the Ni–Ni pairs at 2.73 Å, none of the Ir–Ir pairs at 2.73 Å and none of the Ni–Ni pairs at 6.39 Å)", "energy_meV_per_magnetic_atom": -16.4}, {"order": "spins opposed in all of the Ir–Ir pairs at 2.68 Å, none of the Ni–Ni pairs at 2.73 Å, none of the Ir–Ir pairs at 2.73 Å and all of the Ni–Ni pairs at 6.39 Å", "energy_meV_per_magnetic_atom": -15.3}, {"order": "spins opposed in none of the Ir–Ir pairs at 2.68 Å, 1/4 of the Ni–Ni pairs at 2.73 Å, none of the Ir–Ir pairs at 2.73 Å and 3/4 of the Ni–Ni pairs at 6.39 Å (0.5 μB on Ni and 0.2 μB on only half of the Ir)", "energy_meV_per_magnetic_atom": -1.0}, {"order": "parallel spins (0.5 μB on Ni and 0.1 μB on Ir)", "energy_meV_per_magnetic_atom": 0}]}, "structure": {"origin_choice": 2, "cell": {"a": 2.735, "c": 11.349}, "sites": [["Ni", "2c", 0.25, 0.25, 0.2316], ["Ir", "2c", 0.25, 0.25, 0.9173], ["Au", "2c", 0.25, 0.25, 0.6015]], "relaxed_in": "r²SCAN", "starting_structure": "a calculated one from the Alexandria database"}, "ground_state": {"method": "r²SCAN", "program": "dft", "energy_above_hull_meV_per_atom": 68}, "notes_on_the_results": {"notes": ["By their coarse meshes of k-points, the list's energies can be several meV off.", "Spins are parallel out to 5.47 Å, and opposed in all of the Ni–Ni pairs at 5.60 Å and in none at 6.12 Å. The spins form (001) layers 5.3 to 6.1 Å apart, two up and two down.", "This is the lowest state found from nine collinear starts. The list's distances and energies, per Ni, are from rougher runs with fewer k-points, on the structure relaxed from parallel spins. With the two compared states relaxed and with the full k-points, this state lies 17.6 meV per Ni below parallel spins. The list leaves out further states, from +2.8 up."]}}